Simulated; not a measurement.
{"material": "amorphous Ni₆₄Si₃₆", "nominal_atomic_percent": {"Ni": 64.0, "Si": 36.0}, "how_its_cells_were_made": "The learned potential PET-MAD-S 1.6 cooled 6 melts of about 100 atoms (starting temperature 1600 to 1800 K) at 18 to 56 K/ps, with its pressure corrected to DFT's, to 45% of their starting temperature, and then to 300 K in a few ps. VASP, in r²SCAN at one k-point, without spin, then relaxed each glass's atoms and volume at 0 K. So fast a quench leaves more disorder than a real glass has, and the composition may really crystallise or unmix.", "cells": 6, "density": {"method": "The volume that VASP's r²SCAN gave after the learned potential's quench.", "known_error": "Against 31 measured amorphous metals it was 3% high on average, and its root-mean-square error in a change was 9%.", "g_per_cm3": 7.15}, "resistivity": {"method": "Calculated by the Kubo–Greenwood formula, in r²SCAN without spin, by our plane-wave PAW DFT code, at 500 eV on a shifted 3×3×3 mesh. The formula's delta function is broadened to a half-width of 0.1 eV at 1/e of its height. The cells' conductivities are averaged over the axes and then over the cells. The structure is VASP's relaxed one, with no thermal motion, so the temperature enters only by the Fermi function. Spin–orbit coupling, localisation beyond the cell, and a real sample's impurities, voids and surfaces are left out.", "known_error": "It narrowly missed our bar on 93 measured amorphous metals with under 40% of Mn, Fe and Co. It was about 10% low on average, and the root-mean-square error of the logarithm was 26% (32% among films), against 53% for one constant. By a split made afterwards, the 71 that are based on transition metals give 21% against 28%, with 83% of clearly different pairs in the right order, where our bar is 85%. All ten that measure over 300 µΩ cm came out at 0.4 to 0.7 of that. Only one of the 93 held nitrogen, and none was a boride or phosphide of an early transition metal.", "numerical_tests": "In tests on other cells, a 4×4×4 mesh moved seven resistivities by −2 to +7%. In PBEsol, 200 atoms moved three glasses' by about 1%, and raised a better conductor's by 19%. Our own sum on VASP's matrix elements agreed within 3% in three cells, in r²SCAN and PBEsol.", "cautions": ["Some of these results are doubtful; see the notes after them."], "at_300_k_microohm_cm": 165.0, "its_standard_error_over_the_cells": 6.0, "by_cell_microohm_cm": {"1": 170.0, "2": 147.0, "3": 153.0, "4": 177.0, "5": 184.0, "6": 162.0}, "at_other_broadenings_microohm_cm": {"0.05 eV": 172.0, "0.2 eV": 160.0, "0.4 eV": 166.0}, "notes_on_the_results": {"cautions": ["In cell 3, Bragg reflections are stronger than in most of our glasses, and such partial order can lower the resistivity.", "In cells 1, 3 and 6, the program found no broadening at which the conductivity is level at 300 K.", "Among the checked alloys that were calculated at 100 to 200 µΩ cm, one constant did as well as this method (22%), so a small difference from another such alloy may not be real."]}}, "thermal_conductivity": {"method": "The electrons' part is from the same Kubo–Greenwood sums, in r²SCAN without spin, by our plane-wave PAW DFT code. The vibrations' part is by the harmonic theory of Allen and Feldman, in r²SCAN without spin, by our plane-wave PAW DFT code. That relaxed the atoms of cells 1 and 2 again, and found the force constants by perturbation theory, at 500 eV and Γ with the levels smeared by 0.2 eV. They were interpolated to 4×4×4 wavevectors, and the theory's delta function was given a standard deviation of 0.72 meV. The structure is frozen at every temperature. Anharmonicity and the long free paths of sound waves are left out.", "known_error": "It failed our check on 17 totals from laboratories, with a root-mean-square error of the logarithm of 44%, against 42% for a guess from one resistivity for all. Without one paper's three Fe–Sn films, whose values are indirect, those are 27 and 39%. By a split made afterwards, the seven non-magnetic ones, all bulk glasses of Zr or Pd, give 9 and 15%, but are too few to judge by. The electrons' part has the resistivity's error. In five non-magnetic glasses the vibrations' part was 0.4 to 0.8 of what the measured total leaves after the Wiedemann–Franz law. Only room temperature was compared.", "total_at_300_k_w_per_m_k": 5.27, "electrons_part_at_300_k_w_per_m_k": 4.47, "their_lorenz_number_v2_per_k2": 2.45e-08, "vibrations_part_at_300_k_w_per_m_k": 0.8, "total_by_temperature_w_per_m_k": {"100 K": 2.05, "150 K": 2.92, "200 K": 3.71, "250 K": 4.49, "300 K": 5.27, "400 K": 6.84, "500 K": 8.44, "600 K": 10.0}}, "thermopower": {"method": "The same Kubo–Greenwood sums, in r²SCAN without spin, by our plane-wave PAW DFT code.", "known_error": "It isn't converged in the mesh or the broadening, and halving or doubling that flipped its sign in about a third of 270 alloys. In three papers' nine glasses, eight of them based on Ca or Ga, its sign was right, and its root-mean-square error was 4 µV/K, against 6 for guessing zero. It didn't follow their changes with composition.", "at_300_k_microvolt_per_k": 3.1, "its_standard_error_over_the_cells": 3.0, "at_other_broadenings_microvolt_per_k": {"0.05 eV": 4.8, "0.2 eV": 0.2}}, "density_of_states": {"method": "Our sums over the same levels, in r²SCAN without spin, by our plane-wave PAW DFT code, each broadened by exp(−x²/s²) with s = 0.15 eV, and counting both spins.", "known_error": "It wasn't checked against measurements. A measured Sommerfeld coefficient is larger than the bare one, by the electrons' coupling to vibrations and spins.", "at_the_fermi_level_per_ev_and_atom": 0.39, "bare_sommerfeld_coefficient_mj_per_k2_and_mole_of_atoms": 0.92, "by_depth_below_the_fermi_level_per_ev_and_atom": {"0.5 eV": 0.7, "1 eV": 1.38, "1.5 eV": 2.06, "2 eV": 1.79, "2.5 eV": 1.49, "3 eV": 1.58, "3.5 eV": 1.4, "4 eV": 0.91, "4.5 eV": 0.75, "5 eV": 0.54, "5.5 eV": 0.41, "6 eV": 0.34, "6.5 eV": 0.31, "7 eV": 0.26, "7.5 eV": 0.14, "8 eV": 0.06}}, "thermodynamics": {"method": "Our harmonic sums over the modes of cells 1 and 2, in r²SCAN without spin, by our plane-wave PAW DFT code, at constant volume and with no part for electrons or spins.", "known_error": "They weren't checked against measurements. They leave out anharmonicity, expansion, the glass transition and the configurational entropy.", "heat_capacity_j_per_g_k": {"100 K": 0.245, "150 K": 0.346, "200 K": 0.406, "250 K": 0.441, "300 K": 0.463, "400 K": 0.488, "500 K": 0.5, "600 K": 0.507}, "vibrational_entropy_at_300_k_j_per_k_and_mole_of_atoms": 26.7, "zero_point_energy_mev_per_atom": 43.8}, "notes_on_the_results": {"remarks": ["1 of the 6 melts showed Bragg peaks at first, and ended amorphous only when cooled again, faster."]}, "run_times": ["r²SCAN ground state and Kubo–Greenwood sums in our DFT code, 6 runs (100 atoms): 138 to 166 s each on 16 vCPUs (AMD EPYC).", "r²SCAN relaxation, perturbation theory and Allen–Feldman sums in our DFT code, 2 runs (100 atoms): 552 s each on 16 vCPUs (AMD EPYC)."]}